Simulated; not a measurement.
{"formula": "SrCa2Se3", "space_group": "P-3m1", "property": "point defect", "of": {"defect": "Sr on Ca's site"}, "method": {"name": "HSE06 supercell at one k-point, with the atoms held where r²SCAN+rVV10 left them after a search in PBEsol, and corrected for its size", "program": "VASP 6.6.1, with our DFT code for the band gap and the permittivities, and pydefect 0.10.1 for the correction"}, "notes": ["Charges from +2 to −2 were calculated, in a supercell of 54 atoms whose images lie 12.8 Å apart. There, at one mean-value k-point, away from Γ, VASP relaxed 16 defect structures with PBEsol, and then, with r²SCAN+rVV10, the best at each charge that the defect held. A relaxation stops, often at its first step in the second functional, once it is predicted to gain under 4 meV more in the first or 8 meV in the second, and that gain is counted. One that runs out of steps may have up to 50 meV left. The size correction (after Kumagai and Oba) uses a static permittivity of 10.6 to 10.7 by axis.", "VASP then ran HSE06 on one of the defect's structures and on the perfect cell, with the atoms held. Those are the states that were stable in r²SCAN or might become so, and the hybrid hasn't tested any other charge. The valence-band top is the perfect cell's highest level, moved by r²SCAN's step from its k-point to the true top, and the gap of 3.0 eV is HSE06's by our DFT code.", "An electron that might trap itself beside it wasn't sought. Only the nearest neighbours are listed, so longer bonds may be left out.", "The remaining notes are on the crystal's structure and ground state.", "The gap in r²SCAN+rVV10 is typically 20 to 30% too narrow, by our tests."], "caution": "Some of these results are doubtful; see the notes after them.", "structure": {"cell": {"a": 4.255, "c": 10.437}, "sites": [["Sr", "1a", 0, 0, 0], ["Ca", "2d", "1/3", "2/3", 0.3388], ["Se", "1b", 0, 0, 0.5], ["Se", "2d", "1/3", "2/3", 0.8217]], "relaxed_in": "r²SCAN+rVV10", "starting_structure": "a calculated one from the Open Quantum Materials Database"}, "values": {"host_band_gap_eV": 2.97, "stable_charges": [0], "transition_levels": []}, "ground_state": {"method": "r²SCAN+rVV10", "program": "our DFT code", "energy_above_hull_meV_per_atom": 9, "magnetic_order": "none"}, "notes_on_the_results": {"notes": ["The defect is neutral at every Fermi level, with no level found in the gap. No positive state was found to be stable in the gap. No negative state was found to be stable in the gap.", "Counting from the valence-band top, the study from r²SCAN+rVV10's energies, in the same gap, has no level in the gap.", "At a charge of 0, it has 6 Se at 3.05 Å, where Ca had 6 Se at 2.98 Å.", "HSE06 often makes so wide a gap too narrow, by a few tenths of an eV or, in the widest, by over 2 eV, so levels may lie further from one edge or both than is given, and one just inside the true gap may be missed."], "on_the_method": {"known_error": "This sort of defect wasn't checked systematically, but donors' levels deeper than 0.1 eV were 0.3 eV from measured ones on average, and anion vacancies' 0.5 eV."}}, "run_times": {"this_property": ["Our DFT code, r²SCAN single point, 2 runs (6 atoms): 6 s (81 k-points) and 8 s (243 k-points) on 4 vCPUs (AMD EPYC).", "Our DFT code, r²SCAN single point with band energies, 2 runs (6 atoms, 81 k-points): 7 s (bands at 11 k-points) and 13 s (bands at 58 k-points) on 4 vCPUs (AMD EPYC).", "Our DFT code, HSE06 single point with band energies (6 atoms, 81 k-points, bands at 1 k-point): 24 s on 16 vCPUs (AMD EPYC).", "Our DFT code, r²SCAN single point with band energies (6 atoms, 144 k-points, bands at 4 k-points): 8 s on 4 vCPUs (Intel Xeon).", "Our DFT code, r²SCAN DFPT Γ-point phonons, permittivity and Born charges with their ground state (6 atoms, 81 k-points, further k-points of its own for the field's response): 14 s on 16 vCPUs (AMD EPYC).", "pydefect, finite-size charge corrections, 17 runs: 1 to 2 s each on 4 vCPUs, summing to 33 s.", "Its runs, timed or not, include those on the perfect crystal, and the semilocal search for the defect's structures."]}}